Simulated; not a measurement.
{"formula": "NaEuGa4", "space_group": "P-6m2", "property": "orbital make-up of the electronic states", "method": {"name": "r²SCAN, with Löwdin's projections of the states", "program": "our DFT code", "known_error": "In our tests on 61 crystals, our DFT code and VASP agreed within 0.05 eV on a centre and 1 point on a share nine times in ten, but another choice of orbitals often changes a share by 10 to 60% of itself, and typically moves a centre by 0.1 eV, or by 0.3 for an early metal's d and 0.7 for a metal's p."}, "notes": ["Our DFT code projects the states on free atoms' orbitals, made orthogonal by Löwdin's method, and our own script averages over energy, so counts and shares are approximate.", "A shell's centre is the mean energy of the middle 80% of its filled states, over all its element's atoms, and its marks are the means around their 10% and 90% points. Its count includes its share of the bonds, so a formally empty shell has one too.", "Energies are from the Fermi level, and states are counted down to −12 eV, or −17 for Eu 5d, Ga 4s and Ga 4p. A shell may have gaps between its marks, so its centre is a mean and needn't be a level. Weight in a distant band can pull a mark far out, and the centre too.", "Densities of states are of both spins, and are converged to about 5%, except beside narrow peaks and in dips. Those at the Fermi level are averaged over about 0.1 eV, so beside a steep edge they take in its tail.", "The rest of the states lies in shells that aren't named, such as most elements' outer s, or in no orbital, as between the atoms. Most metals' empty p shells aren't projected on, so their neighbours' counts and shares take in part of that weight.", "The d shell of Eu is wide enough to take in part of the neighbours' states, so its weight in the filled states and at the Fermi level can be too high.", "These states are calculated without spin–orbit coupling, which would split Eu 4f.", "The remaining notes are on the crystal's structure and ground state.", "r²SCAN puts Eu's filled 4f levels too high, which narrows the gap of a compound of divalent Eu or closes it, and its volume can be 5% too small. It also binds trivalent Eu too weakly, by about 0.6 eV for each Eu atom beyond its usual error, in our test against measurement.", "r²SCAN can choose the wrong magnetic order in a metal."], "caution": "The crystal's structure or ground state is in some doubt; see the notes after the results.", "values": {"filled_shells": {"Eu 5d": {"electrons_per_atom": 1.9, "centre_eV": -2.81, "lower_mark_eV": -7.2, "upper_mark_eV": -0.4}, "Eu 4f": {"electrons_per_atom": 6.8, "centre_eV": -0.36, "lower_mark_eV": -0.6, "upper_mark_eV": -0.2}, "Ga 4s": {"electrons_per_atom": 1.1, "centre_eV": -6.28, "lower_mark_eV": -8.5, "upper_mark_eV": -3.0}, "Ga 4p": {"electrons_per_atom": 2.1, "centre_eV": -2.41, "lower_mark_eV": -6.7, "upper_mark_eV": -0.5}}, "states_at_the_fermi_level_per_eV_per_atom": 0.54, "mean_states_per_eV_per_atom_in_ranges_from_the_fermi_level": {"−1.5 to 0 eV": 1.24, "−0.3 to 0 eV": 1.38, "0 to 0.3 eV": 0.35, "0 to 1.5 eV": 0.2}, "shares_at_the_fermi_level_percent": {"Ga 4p": 43, "Eu 4f": 38, "Eu 5d": 15, "Ga 4s": 2, "the rest": 1}, "states_at_the_fermi_level_per_eV_per_atom_of_its_element": {"Eu 5d": 0.48, "Eu 4f": 1.24, "Ga 4s": 0.018, "Ga 4p": 0.35}}, "structure": {"cell": {"a": 4.451, "c": 7.26}, "sites": [["Na", "1a", 0, 0, 0], ["Eu", "1b", 0, 0, 0.5], ["Ga", "2h", "1/3", "2/3", 0.1998], ["Ga", "2i", "2/3", "1/3", 0.2725]], "relaxed_in": "r²SCAN", "starting_structure": "a calculated one from the Alexandria database"}, "ground_state": {"method": "r²SCAN", "program": "our DFT code", "energy_above_hull_meV_per_atom": 12, "magnetic_order": "antiferromagnetic"}, "notes_on_the_results": {"notes": ["Within 1.5 eV of the Fermi level the density of states, per eV and atom and averaged over about 0.1 eV, is highest (4.00) at −0.35 eV. It stays above half of that from −0.47 to −0.23 eV. Within 1.5 eV of the Fermi level it is lowest (0.067) at +0.85 eV.", "The remaining notes are on the crystal's structure and ground state.", "The crystal lies 12 meV per atom above another structure of this formula, one built by analogy with a form of NaCaGa₄, in space group Imm2."]}, "run_times": {"this_property": ["Our DFT code, r²SCAN single point with density of states (12 atoms, 200 k-points, 1,215-point k-mesh for the density of states, spin-polarised): 52 s on 16 vCPUs (AMD EPYC)."]}}